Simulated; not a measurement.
{"formula": "SrBiO3", "space_group": "C2/c", "property": "electric field gradients and quadrupole couplings", "method": {"name": "r²SCAN", "program": "dft", "known_error": "In our tests on 74 crystals, 83 quadrupole couplings of various elements lay typically 10% from the measured ones, and within 25% four times in five, though small ones can be far off."}, "notes": ["The gradients are for atoms at rest. Vzz is the tensor's principal value of largest size. A coupling is the size of eQVzz/h, for the isotope's tabulated quadrupole moment Q (Stone, IAEA, INDC(NDS)-0833, 2021, and for Bi arXiv:2503.19488). A site's number counts its element's sites in the structure's order. The gradients are calculated with harder PAW data than usual, which can change the gradients at elements other than Bi by about a tenth.", "Spin–orbit coupling is left out, which can move the gradients at and beside Bi. In our tests it moved some heavy elements' by next to nothing, and Bi's in Bi₂Se₃ by over half."], "caution": "Some of these results are doubtful; see the notes after them.", "structure": {"cell": {"a": 10.582, "b": 6.047, "c": 10.328, "beta": 109.21}, "sites": [["Sr", "8f", 0.1371, 0.2038, 0.6311], ["Bi", "4c", 0.25, 0.25, 0], ["Bi", "4e", 0, 0.276, 0.25], ["O", "8f", 0.0786, 0.2313, 0.0647], ["O", "8f", 0.1523, 0.4587, 0.8309], ["O", "8f", 0.1759, 0.027, 0.3736]], "relaxed_in": "r²SCAN", "starting_structure": "a calculated one from the Alexandria database"}, "values": {"sites": {"Sr": {"Vzz_1e21_V_per_m2": -5.75, "asymmetry": 0.97, "isotope": "87Sr", "quadrupole_coupling_size_MHz": 42.4, "highest_NQR_line_MHz": 6.5}, "Bi1": {"Vzz_1e21_V_per_m2": 9.39, "asymmetry": 0.88, "Vzz_axis": "at 89° to its shortest bond (to O)", "isotope": "209Bi", "quadrupole_coupling_size_MHz": 95.8, "highest_NQR_line_MHz": 14.9}, "Bi2": {"Vzz_1e21_V_per_m2": 6.59, "asymmetry": 0.64, "Vzz_axis": "at 73° to its shortest bond (to O)", "isotope": "209Bi", "quadrupole_coupling_size_MHz": 67.3, "highest_NQR_line_MHz": 10.8}, "O1": {"Vzz_1e21_V_per_m2": 10.7, "asymmetry": 0.01, "isotope": "17O", "quadrupole_coupling_size_MHz": 6.63, "highest_NQR_line_MHz": 1.99}, "O2": {"Vzz_1e21_V_per_m2": 9.83, "asymmetry": 0.16, "isotope": "17O", "quadrupole_coupling_size_MHz": 6.08, "highest_NQR_line_MHz": 1.82}, "O3": {"Vzz_1e21_V_per_m2": 10.8, "asymmetry": 0.11, "isotope": "17O", "quadrupole_coupling_size_MHz": 6.72, "highest_NQR_line_MHz": 2.01}}}, "ground_state": {"method": "r²SCAN", "program": "dft", "energy_above_hull_meV_per_atom": 14, "magnetic_order": "none"}, "notes_on_the_results": {"notes": ["By Löwdin's projections, Bi1's p orbital along the axis of Vzz holds 0.56 electrons, and the two across it 0.57 each on average; Bi2's p orbital along the axis of Vzz holds 0.52 electrons, and the two across it 0.53 each on average. These counts move charge from anions to cations, so they compare only between sites with like neighbours, and to about 0.03 electron. In our tests an imbalance of under 0.2 electron followed the gradient poorly.", "Where the asymmetry is near 1, Vzz's sign and axis say little.", "The remaining notes are on the crystal's structure and ground state.", "The crystal lies 14 meV per atom above another structure of this formula, a measured one (COD 1008815) in space group P2_1/c.", "At its size, the gap in r²SCAN is typically 20 to 40% too narrow, by our tests, and can be under half the real one."]}, "run_times": {"this_property": ["r²SCAN single point with electric field gradients (20 atoms, 120 k-points, 800 eV cutoff): 18 s on 16 vCPUs (AMD EPYC).", "r²SCAN single point (20 atoms, 120 k-points): 12 s on 16 vCPUs (AMD EPYC).", "Together these used 8.0 vCPU-minutes."]}}